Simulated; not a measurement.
{"property": "hyperfine couplings of a paramagnetic defect, as ESR and ENDOR would see them", "host": "rock-salt MgO", "formula": "MgO", "defect": "N on a site of O next to a vacancy of Mg", "symbol": "N_O–v_Mg", "charge": -2, "spin_S": "1/2", "method": "Every coupling is calculated by DFT, and not measured, in the plane-wave PAW program VASP 6.6.1 (a patched build), with the tensors as in Szász, Hornos, Marsman and Gali (Phys. Rev. B 88, 075202). Each is under its method's name: the screened hybrid HSE06; DD-PBE0, an unscreened hybrid with a share of 1/ε∞ = 0.333 of exact exchange (with ε∞ from r²SCAN in our DFT code); the meta-GGA r²SCAN; or the GGA PBEsol. With less exact exchange a trapped carrier tends to spread further. The cell has 160 sites, on r²SCAN's lattice from our DFT code, with the Γ point alone, a cutoff of 405 eV and the PAW files Mg_pv, N and O. The starting structure and the spin came from an earlier search over sites, shapes and spins, in r²SCAN and HSE06 in our DFT code. HSE06 relaxed it at that spin, aiming at forces under 0.05 eV/Å. Each method was then made self-consistent at that one structure and spin, from HSE06's orbitals. The contact term includes VASP's perturbative term for the core's polarisation at N and O, which VASP finds with a GGA's potential in every method. It leaves out the frozen core's polarisation at Mg. The calculation is scalar-relativistic, with no spin–orbit coupling, and so has no g shift and no orbital term. It has no vibrations either. Nuclear spins, moments and abundances are from EasySpin's table, after Stone (IAEA INDC(NDS)-0658 and 0650).", "lab_check": "For nuclei other than transition-metal guests' own, the method passed its check against 73 measured couplings of 45 centres: HSE06's median error in a coupling's size was 7%, with 65 within 30%. DD-PBE0's was 7%, r²SCAN's 10% and PBEsol's 19%. HSE06's median error in 16 measured quadrupole couplings' sizes was 8%, and 58 of 71 centres had the point group of their source's model. Signs weren't checked, and many of the measured values were read from abstracts or from others' tables. Another 8 measured centres have no finished calculation.", "known_error": "In tests in HSE06 on a few centres, the largest coupling of the atom with the most spin changed by up to 7% in a cell twice as large (5 centres, in SiC, AlN, Si₃N₄ and HfO₂), by up to 3% with a higher cutoff and finer grids (9 centres), and by under 1% when relaxed further (10). In the first two of those tests, weaker couplings changed by up to 11% and 6%. All of those were at the Γ point. For five more centres in smaller cells of InGaZnO₄, In₂O₃ and ZnO, three of them at a mean-value point, the higher cutoff and finer grids changed none by over 4%. In narrower gaps the spin reaches further, and the errors are larger: for Se⁺ in Si, in PBEsol, 512 sites on a mesh changed the nearest Si's coupling by about 20%, and a weaker one by over a factor of two. Each PAW file was tested on a few small radicals or free ions, against all-electron X2C in PySCF in the same functional, with the coupling's operator by our own code. Each isotope below has VASP's error in a for the worst test with s-like spin, and for the worst with pure p or d spin, whose a comes from polarisation alone, where there was such a test. Those errors are percentages of the all-electron HSE06 value, and a positive one lies on the side away from zero. With p or d spin, much of r²SCAN's and PBEsol's difference from HSE06 in a is this error in the core's treatment, so b and the atoms' spins compare the functionals more fairly. The field gradients weren't tested in that way. Quadrupole couplings of B, Zn, Ga, Ge and In may be somewhat off. Searching 61 defects again, with three times the random moves, found a lower state at 7 of their 183 stable charges (4%).", "definitions": "Couplings are for H = S·A·I, with the state's whole spin S, and include the sign of the isotope's magnetic moment. The isotropic part a is the contact term. The axial part b is half of the dipolar principal value of largest size, so an axial tensor has a + 2b along its axis and a − b across it. At g = 2, 28.0 MHz splits a line by 1 mT. Vzz is the electric field gradient's principal value of largest size, and η is |Vxx − Vyy|/|Vzz|. In the methods other than HSE06, b and Vzz are from the principal values whose axes lie nearest to HSE06's. An atom's spin is the net spin, in electrons, of all the space that is nearer to it than to any other atom, so a vacancy's is shared among its neighbours. The parts by angular momentum are those within its PAW sphere, which misses much of a diffuse orbital and can take in some of a neighbour's. Places are in Å from the defect's middle. They and the axes are in the Cartesian frame of the primitive cell below. A small v is a vacancy.", "structure_in_HSE06": {"in_words": "One N lies on a 6-fold site of O, with 5 Mg at 2.09 to 2.10 Å. A 6-fold site of Mg is empty, 2.14 Å from the N.", "atoms_as_element_x_y_z_spin": ["N 0.00 1.07 0.00 0.85", "Mg 0.00 0.97 2.08 0.00", "Mg -2.08 0.97 0.00 0.00", "Mg 2.08 0.97 0.00 0.00", "Mg 0.00 0.97 -2.08 0.00", "Mg 0.00 3.17 0.00 0.06", "O 0.00 -3.31 0.00 0.00", "O 0.00 -1.07 -2.25 0.01", "O 2.25 -1.07 0.00 0.01", "O 0.00 -1.07 2.25 0.01", "O -2.25 -1.07 0.00 0.01", "Mg 2.04 -3.10 0.00 0.00", "Mg 0.00 -3.10 -2.04 0.00", "Mg 0.00 -3.10 2.04 0.00", "Mg -2.04 -3.10 0.00 0.00", "Mg -2.03 -1.06 -2.04 0.00", "Mg -2.04 -1.06 2.03 0.00", "Mg 2.04 -1.06 -2.03 0.00", "Mg 2.03 -1.06 2.04 0.00"]}, "spin_on_all_atoms_by_element": {"HSE06": {"Mg": 0.06, "N": 0.85, "O": 0.1}, "DD-PBE0": {"Mg": 0.06, "N": 0.86, "O": 0.09}, "r²SCAN": {"Mg": 0.05, "N": 0.84, "O": 0.12}, "PBEsol": {"Mg": 0.05, "N": 0.79, "O": 0.16}}, "isotopes": {"¹⁴N": {"I": "1", "γ/2π_MHz/T": 3.078, "Q_barn": 0.02044, "natural_abundance_percent": 99.632, "tests_on_radicals": {"with s-like spin": {"all_electron_a_in_HSE06_MHz": 127, "VASP's_error_percent": {"HSE06": 2, "r²SCAN": 13, "PBEsol": 5}}, "with pure p spin": {"all_electron_a_in_HSE06_MHz": 26.2, "VASP's_error_percent": {"HSE06": 6, "r²SCAN": 67, "PBEsol": 22}}, "VASP's_error_in_b_in_HSE06_percent": 3}}, "²⁵Mg": {"I": "5/2", "γ/2π_MHz/T": -2.608, "Q_barn": 0.199, "natural_abundance_percent": 10.0, "tests_on_radicals": {"with s-like spin": {"all_electron_a_in_HSE06_MHz": -177, "VASP's_error_percent": {"HSE06": 0, "r²SCAN": -6, "PBEsol": 0}}, "VASP's_error_in_b_in_HSE06_percent": 1}}, "¹⁷O": {"I": "5/2", "γ/2π_MHz/T": -5.774, "Q_barn": -0.0256, "natural_abundance_percent": 0.038, "tests_on_radicals": {"with s-like spin": {"all_electron_a_in_HSE06_MHz": -275, "VASP's_error_percent": {"HSE06": 3, "r²SCAN": 15, "PBEsol": 6}}, "with pure p spin": {"all_electron_a_in_HSE06_MHz": -58.8, "VASP's_error_percent": {"HSE06": 5, "r²SCAN": 69, "PBEsol": 19}}, "VASP's_error_in_b_in_HSE06_percent": 2}}}, "about_the_shells": "No symmetry was imposed on the runs. The approximate point group has those of the crystal's operations that keep the nearby atoms within 0.07 Å (0.2 Å in a flexible network, if its bonds match), and the main spins and their couplings within 15%, in HSE06 or on a mesh if one was run. Spins and tensors are averaged over it, since the supercell and its k-point often have less symmetry than the defect. Where they split like nuclei by more than that, the group found is too low. A shell is the nuclei of one element that lie about as far from the defect's middle and whose principal values match within about 5% of the largest, by symmetry or by chance. Its values are their mean, and its place, neighbours and axis are those of one of them. Only the defect's own atoms, those with the most spin and the most strongly coupled are given, and none that lies nearly as close to the defect's image in the next cell. The values are for one frozen structure, whose spin can be gathered on fewer atoms than ESR finds. A real centre that hops or tunnels between like distortions shows their average, and one on another of the host's sites may differ.", "approximate_point_group": "C4v", "shells": [{"nucleus": "¹⁴N", "count": 1, "role": "the defect's own and the one with the most spin in HSE06", "place_Å": "0.00 1.07 0.00", "neighbours": "5 Mg at 2.09 to 2.10 Å", "spin_on_each_atom": {"HSE06": 0.847, "DD-PBE0": 0.857, "r²SCAN": 0.836, "PBEsol": 0.789}, "spin_in_its_sphere_in_HSE06": {"s": 0.018, "p": 0.524}, "isotropic_a_MHz": {"HSE06": 21.3, "DD-PBE0": 22.3, "r²SCAN": 45.0, "PBEsol": 20.1}, "core's_part_of_a_in_HSE06_MHz": -36.5, "axial_b_MHz": {"HSE06": 37.4, "DD-PBE0": 37.6, "r²SCAN": 37.5, "PBEsol": 34.6}, "principal_values_in_HSE06_MHz": [96.1, -16.1, -16.1], "axis_of_b_in_HSE06": "0.00 1.00 0.00", "quadrupole_coupling_eQVzz/h_MHz": {"HSE06": 6.74, "DD-PBE0": 6.79, "r²SCAN": 6.69, "PBEsol": 6.29}, "η_in_HSE06": 0.0}, {"nucleus": "²⁵Mg", "count": 1, "place_Å": "0.00 3.17 0.00", "from_the_nearest_atom_with_the_most_spin_Å": 2.1, "neighbours": "5 O at 2.07 to 2.11 Å and 1 N at 2.10 Å", "spin_on_each_atom": {"HSE06": 0.057, "DD-PBE0": 0.058, "r²SCAN": 0.055, "PBEsol": 0.052}, "spin_in_its_sphere_in_HSE06": {"s": 0.008, "p": 0.013, "d": 0.007}, "isotropic_a_MHz": {"HSE06": -17.4, "DD-PBE0": -17.9, "r²SCAN": -15.7, "PBEsol": -15.5}, "axial_b_MHz": {"HSE06": -2.82, "DD-PBE0": -2.84, "r²SCAN": -2.86, "PBEsol": -2.56}, "principal_values_in_HSE06_MHz": [-23.0, -14.6, -14.6], "axis_of_b_in_HSE06": "0.00 1.00 0.00", "quadrupole_coupling_eQVzz/h_MHz": {"HSE06": 1.03, "DD-PBE0": 1.18, "r²SCAN": 0.77, "PBEsol": 0.24}, "η_in_HSE06": 0.0}, {"nucleus": "¹⁷O", "count": 4, "place_Å": "0.00 3.15 2.11", "from_the_nearest_atom_with_the_most_spin_Å": 2.96, "neighbours": "6 Mg at 2.09 to 2.18 Å", "spin_on_each_atom": {"HSE06": 0.014, "DD-PBE0": 0.013, "r²SCAN": 0.015, "PBEsol": 0.019}, "spin_in_its_sphere_in_HSE06": {"s": 0.001, "p": 0.012}, "isotropic_a_MHz": {"HSE06": -5.13, "DD-PBE0": -5.33, "r²SCAN": -5.77, "PBEsol": -3.97}, "core's_part_of_a_in_HSE06_MHz": 1.93, "axial_b_MHz": {"HSE06": -2.68, "DD-PBE0": -2.52, "r²SCAN": -2.96, "PBEsol": -3.42}, "principal_values_in_HSE06_MHz": [-10.5, -2.45, -2.45], "axis_of_b_in_HSE06": "0.00 0.62 0.78", "quadrupole_coupling_eQVzz/h_MHz": {"HSE06": -0.12, "DD-PBE0": -0.12, "r²SCAN": -0.11, "PBEsol": -0.08}}, {"nucleus": "¹⁷O", "count": 4, "place_Å": "0.00 -1.07 -2.25", "from_the_nearest_atom_with_the_most_spin_Å": 3.11, "neighbours": "5 Mg at 1.97 to 2.05 Å", "spin_on_each_atom": {"HSE06": 0.011, "DD-PBE0": 0.01, "r²SCAN": 0.014, "PBEsol": 0.018}, "spin_in_its_sphere_in_HSE06": {"s": 0.001, "p": 0.009}, "isotropic_a_MHz": {"HSE06": -3.7, "DD-PBE0": -3.82, "r²SCAN": -4.51, "PBEsol": -3.04}, "core's_part_of_a_in_HSE06_MHz": 1.49, "axial_b_MHz": {"HSE06": -2.08, "DD-PBE0": -1.91, "r²SCAN": -2.55, "PBEsol": -3.09}, "principal_values_in_HSE06_MHz": [-7.86, -1.62, -1.62], "axis_of_b_in_HSE06": "0.00 0.55 0.83", "quadrupole_coupling_eQVzz/h_MHz": {"HSE06": 1.43, "DD-PBE0": 1.44, "r²SCAN": 1.34, "PBEsol": 1.3}, "η_in_HSE06": 0.02}, {"nucleus": "²⁵Mg", "count": 4, "place_Å": "0.00 0.97 2.08", "from_the_nearest_atom_with_the_most_spin_Å": 2.09, "neighbours": "5 O at 2.05 to 2.18 Å and 1 N at 2.09 Å", "spin_on_each_atom": {"HSE06": -0.001, "DD-PBE0": -0.001, "r²SCAN": -0.002, "PBEsol": -0.001}, "spin_in_its_sphere_in_HSE06": {"s": -0.002, "p": -0.001}, "isotropic_a_MHz": {"HSE06": 3.91, "DD-PBE0": 3.98, "r²SCAN": 4.05, "PBEsol": 3.92}, "axial_b_MHz": {"HSE06": -0.23, "DD-PBE0": -0.23, "r²SCAN": -0.19, "PBEsol": -0.23}, "principal_values_in_HSE06_MHz": [4.21, 4.07, 3.45], "axis_of_b_in_HSE06": "0.00 0.21 0.98", "quadrupole_coupling_eQVzz/h_MHz": {"HSE06": -6.18, "DD-PBE0": -6.17, "r²SCAN": -6.38, "PBEsol": -6.04}, "η_in_HSE06": 0.42}, {"nucleus": "¹⁷O", "count": 4, "place_Å": "2.13 1.03 -2.13", "from_the_nearest_atom_with_the_most_spin_Å": 3.01, "neighbours": "6 Mg at 2.07 to 2.13 Å", "spin_on_each_atom": {"HSE06": -0.001, "DD-PBE0": -0.001, "r²SCAN": -0.002, "PBEsol": -0.002}, "spin_in_its_sphere_in_HSE06": {"p": -0.001}, "isotropic_a_MHz": {"HSE06": 1.82, "DD-PBE0": 1.86, "r²SCAN": 2.15, "PBEsol": 1.98}, "core's_part_of_a_in_HSE06_MHz": -0.12, "axial_b_MHz": {"HSE06": -0.16, "DD-PBE0": -0.15, "r²SCAN": -0.14, "PBEsol": -0.16}, "principal_values_in_HSE06_MHz": [2.03, 1.92, 1.51], "axis_of_b_in_HSE06": "-0.69 -0.25 0.69", "quadrupole_coupling_eQVzz/h_MHz": {"HSE06": 0.34, "DD-PBE0": 0.34, "r²SCAN": 0.36, "PBEsol": 0.36}, "η_in_HSE06": 0.05}], "agreement_between_methods": {"about": "Each is against HSE06. The overlap is 1 − Σ|s − s′|/Σ(|s| + |s′|) over all atoms, and is 1 where their spins are the same. The counts and the mean are over the shells above that have a principal value of 5 MHz or more in HSE06, and the mean is of the changes' sizes, in the principal value whose axis lies nearest to that of HSE06's largest.", "DD-PBE0": {"overlap_of_the_atoms'_spins": 0.99, "shells_with_the_same_sign_of_a": "4 of 4", "same_strongest_shell": true, "mean_change_in_the_largest_principal_value_percent": 2}, "r²SCAN": {"overlap_of_the_atoms'_spins": 0.98, "shells_with_the_same_sign_of_a": "4 of 4", "same_strongest_shell": true, "mean_change_in_the_largest_principal_value_percent": 16}, "PBEsol": {"overlap_of_the_atoms'_spins": 0.94, "shells_with_the_same_sign_of_a": "4 of 4", "same_strongest_shell": true, "mean_change_in_the_largest_principal_value_percent": 9}}, "host_crystal": {"space_group": "Fm-3m", "primitive_cell_Å": ["2.1019 -2.1019 0.0000", "-2.1019 0.0000 -2.1019", "2.1019 2.1019 0.0000"], "supercell_matrix": [[1, 4, 5], [-1, -2, 3], [3, -2, -1]], "nearest_image_Å": 12.6}, "run_times": ["a rough start in PBEsol or PBEsol+U, an HSE06 relaxation, and the couplings in HSE06 and then in the three other methods, in VASP (159 atoms): 2,423 s on 16 vCPUs (AMD EPYC)."]}